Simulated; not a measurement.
{"formula": "Mg2RhB6", "space_group": "Pbam", "property": "plasma frequency and Fermi velocity", "method": {"name": "r²SCAN", "program": "The DFT code and BoltzTraP2 26.3.1", "known_error": "In our tests on 28 metals, its plasma frequencies missed the measured ones by 13% in the median and were mostly too high, most of all in the magnets Fe and FeSn, at 1.7 and 2.6 times the measured."}, "notes": ["BoltzTraP2 interpolated the bands from 296 irreducible k-points. The sums over the Fermi surface are at 300 K, without spin–orbit coupling. The plasma frequency is Drude's, unscreened. All electrons are taken to have one mean free path λ, which isn't calculated. Correlations that make electrons heavier are left out."], "caution": "Some of these results are doubtful; see the notes after them.", "structure": {"cell": {"a": 8.834, "b": 11.069, "c": 3.43}, "sites": [["Mg", "4g", 0.0553, 0.128, 0], ["Mg", "4g", 0.1751, 0.4144, 0], ["Rh", "4g", 0.142, 0.6811, 0], ["B", "4h", 0.0189, 0.2884, 0.5], ["B", "4h", 0.0556, 0.565, 0.5], ["B", "4h", 0.0929, 0.9749, 0.5], ["B", "4h", 0.1306, 0.8194, 0.5], ["B", "4h", 0.2043, 0.2391, 0.5], ["B", "4h", 0.2447, 0.0792, 0.5]], "relaxed_in": "r²SCAN", "starting_structure": "a calculated one from the Open Quantum Materials Database"}, "values": {"plasma_frequency_eV": 1.24, "rms_fermi_velocity_1e5_m_per_s": 2.85, "resistivity_times_mean_free_path_1e-16_ohm_m2": 94.8, "lowest_plasma_frequency_eV": 1.05, "highest_plasma_frequency_eV": 1.34, "resistivity_times_mean_free_path_along_best_axis_1e-16_ohm_m2": 81.1, "resistivity_times_mean_free_path_along_worst_axis_1e-16_ohm_m2": 125}, "ground_state": {"method": "r²SCAN", "program": "dft", "energy_above_hull_meV_per_atom": 0, "magnetic_order": "none"}, "notes_on_the_results": {"notes": ["The plasma frequency is 1.34 eV along b, 1.30 along c and 1.05 along a, with a root mean square of 1.24. On their own k-mesh, these sums have 0.067 states per eV and atom at the Fermi level.", "The resistivity times λ is 81.1 × 10⁻¹⁶ Ω m² along b, 88.3 along c and 125 along a, with a harmonic mean of 94.8.", "In this method it has few carriers, whose number rests on a slight overlap of the bands, so these figures are only rough."]}, "run_times": {"this_property": ["r²SCAN single point with band energies, 5 runs (36 atoms, 144 k-points): from 15 s (bands at 50 k-points) to 34 s (bands at 320 k-points) on 16 vCPUs (AMD EPYC), summing to 2.1 min.", "BoltzTraP2, band interpolation and Boltzmann transport, 3 runs (36 atoms): from 2 s (6 bands, 50 irreducible k-points) to 4 s (9 bands, 296 irreducible k-points) on 4 vCPUs (AMD EPYC), summing to 9 s.", "Together these used 34 vCPU-minutes."]}}